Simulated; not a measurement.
{"formula": "Mg2ZnSe2S", "space_group": "Cmc2_1", "property": "large polarons", "method": {"name": "r²SCAN, by Fröhlich's model and Feynman's solution of it, from the band masses, the Born charges and the vibrations at Γ", "program": "dft", "known_error": "In our tests on six simple semiconductors and halides, the electrons' coupling lay within 20% of the value that follows from measurements in five (listed by Devreese, arXiv:cond-mat/0004497) and was half of it in CuCl (whose measured phonon we took from memory), and holes, edges of d or f bands and compounds of Pb, Bi or Po weren't tested."}, "notes": ["Spin–orbit coupling is left out. Where an edge is made of the levels of Se, other than s levels, it can change that carrier's mass severalfold, and the other values change with the mass.", "Masses are in electron masses, at the polar phonons' energy from each band edge, and α is the Fröhlich coupling. The model leaves out short-range forces, which can trap a carrier whatever its α.", "The remaining notes are on the crystal's structure and ground state.", "The gap in r²SCAN is typically 20 to 30% too narrow, by our tests."], "structure": {"cell": {"a": 12.335, "b": 7.063, "c": 6.575}, "sites": [["Mg", "8b", 0.1598, 0.1744, 0], ["Zn", "4a", 0, 0.3483, 0.4813], ["Se", "8b", 0.1596, 0.1752, 0.6086], ["S", "4a", 0, 0.3472, 0.1233]], "relaxed_in": "r²SCAN", "starting_structure": "a calculated one from the Alexandria database"}, "values": {"electron_frohlich_coupling": 0.695, "electron_polaron_binding_meV": 29, "electron_polaron_mass_m_e": 0.25, "hole_frohlich_coupling": 1.53, "hole_polaron_binding_meV": 63, "hole_polaron_mass_m_e": 1.3, "mean_longitudinal_polar_phonon_meV": 41}, "ground_state": {"method": "r²SCAN", "program": "dft", "energy_above_hull_meV_per_atom": 30, "magnetic_order": "none"}, "notes_on_the_results": {"notes": ["ε∞ is 4.62 and ε₀ is 7.44, and 1/ε∞ − 1/ε₀, as a mean over directions, is 0.0818. The longitudinal polar modes that screen most lie between 34 and 46 meV.", "Electrons, at Γ: the conductivity mass is 0.22, and α uses ⟨√m⟩² = 0.21. Summed over the polar modes, α is 0.70, and with a mean phonon of 41 meV the length √(ħ/2mω) is 20.9 Å. The polaron is bound by 28.6 meV, and its mass is 0.25.", "Holes, at Γ: the conductivity mass is 0.90, and α uses ⟨√m⟩² = 1.0. Summed over the polar modes, α is 1.53, and with a mean phonon of 41 meV the length √(ħ/2mω) is 9.5 Å. The polaron is bound by 63.5 meV, and its mass is 1.3. With the band's anisotropy, the coupling adds to the polaron's mass, to first order, as α = 2.09 would in a round band. By direction and band, the masses run from about 0.20 to 2.2 or more, so one mass stands for them only roughly. The band is no ellipsoid, and by a rough estimate its warping could change the polaron's mass by a tenth to a fifth.", "Each band within 0.12 eV of an edge is calculated out to 0.4 Å⁻¹ from it, and interpolated smoothly between the calculated directions. The conductivity mass is from the carriers' mean squared speed in those bands, by Boltzmann's weights. Their kT is set to two fifths of the phonons' energy, so that a parabolic band's current would be carried at that energy.", "For the coupling and the range of masses, a band is taken as a parabola in each direction, which understates α and the polaron's mass where it flattens further out. Where it doesn't reach the phonons' energy, the parabola is fitted where it comes nearest to that, and is rough. In the coupling, a split-off band counts by its Boltzmann factor at 300 K, or is left out if it's over 0.04 eV away and flat in some direction. A polaron's mass is the conductivity mass times the factor that Feynman's whole solution gives for the ellipsoid that best fits its band."]}, "run_times": {"this_property": ["r²SCAN DFPT Γ-point phonons, permittivity and Born charges with their ground state (12 atoms, 36 k-points, further k-points of its own for the field's response): 40 s on 16 vCPUs (AMD EPYC).", "r²SCAN single point with band energies (12 atoms, 36 k-points, bands at 56 k-points): 33 s on 4 vCPUs (AMD EPYC).", "Together these used 13 vCPU-minutes."]}}